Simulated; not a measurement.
{"fragment": "NH", "formula": "HN", "covered_by": "NH*, 6 in the cell, or 5.8 a nm²", "face": "Ir(111)", "about": "Part of a network of reactions for the thermal atomic layer deposition of Ir on itself. The slab was cut from the crystal at rev-vdW-DF2's lattice (a = 3.859 Å), and is 11.1 Å thick, with its lowest 67% of atoms held. In rev-vdW-DF2's tests of this slab with Cl, CO and an adatom, a finer k-mesh than the energies' moved an energy of adsorption by up to 0.02 eV (1.0%), a wider cell (where the site was the same) by 0.05 eV (2.3%), and more held layers by 0.06 eV (2.9%), where the percentages are of those energies' mean size.", "method": "Plane-wave PAW DFT in our DFT code. rev-vdW-DF2 made the structures and vibrations, from starts that learned potentials proposed, and r²SCAN+rVV10, optB88-vdW and RPBE are single points on those structures. optB88-vdW is close kin to rev-vdW-DF2, so their agreement shows little. RPBE has no dispersion, so it binds large fragments too weakly, to the slab and to each other. A star marks what is adsorbed. Energies are electronic, with no zero-point energy unless they say so. PET-MAD ran with D3 dispersion. The slab is Ir96, with its lowest 64 atoms held, in a cell of 1.03 nm² by 27.5 Å, with a dipole correction. Its k-mesh is 2×2 shifted for structures and 3×3 shifted for energies, which are extrapolated from a Gaussian smearing of 0.2 eV. Each energy had a search for lower electronic states. rev-vdW-DF2's also tested for a magnet, and the other methods have spin only where it found one. In a bond or a structure the slab's atoms are marked (s) and the layer's (l), and z is from the slab's highest atom under the layer alone. Atoms count as bonded within 1.22 times the sum of their covalent radii plus 0.1 Å, and hollows of different stacking aren't told apart. Wavenumbers are with the slab held still, so by the reduced mass the stretch of a bond to one of its atoms is too low, by up to about half where that atom is much the lighter. The layer is held still too, so the stretch of a heavy atom's bond to one of its light atoms can be several times too low. The layer's copies are spectators, and whatever the equation names is added to them. Every structure has that same count, which stay whole on the slab but are arranged anew, and its energy is taken against the layer alone, as its own search arranged it, which needn't be the lowest way. What is added can squeeze the spectators into the rest of a small cell, which can cost more than on a wide face at this coverage. Only a metal atom that is added, bare or in a complex, may bond to spectators, and not if one of its ligands is their like. Any other bond to one counts as another species, and so as another step. Whether such a layer would form, or last at a process's temperature, isn't tested here.", "the_layer_alone_in_rev-vdW-DF2": {"copies_by_their_bonds": {"N to 3 Ir": 6}}, "known_errors": ["Against 9 binding energies of H, O and small molecules on Ru, Rh and Ir, derived from measurements, the mean absolute error was 0.33 eV (29% of the mean size) in rev-vdW-DF2, 0.49 (43%) in r²SCAN+rVV10, 0.33 (29%) in optB88-vdW and 0.29 (25%) in RPBE. In rev-vdW-DF2, all of them were too strong. RPBE's error is mostly that of NH₃ and two alkanes, which it binds too weakly or not at all. In rev-vdW-DF2, 7 differences between them of over 0.2 eV (0.61 on average) were 25% off, and 100% had the right sign. So rev-vdW-DF2 missed our pass mark (0.2 eV and 25%, with differences under 50% off and 85% right in sign). Trends between faces are barely tested. No measured case had a halogen, a precursor or a large ligand, or was on Mo or a compound.", "That check is of clean faces. Among spectators only two values were checked, water's binding among O on Ru and CO's barrier to burning among O on Rh (with 0.44 of a layer, against the measured 0.5), and the mean absolute error was 0.18 eV (20% of the mean size) in rev-vdW-DF2, 0.33 (37%) in r²SCAN+rVV10, 0.18 (21%) in optB88-vdW and 0.27 (30%) in RPBE. These are too few for a pass.", "A lower arrangement may exist. A fragment that is no step's reactant has seldom had such a start.", "Of 161 random states and tops on covered faces, a search twice as long from another seed found one lower by over 0.1 eV for 29 (18%), by 1.12 eV at most, and only a higher one for 25. It found one for 1 of the 2 that had none.", "In 14 random cases with no spin in the narrower cells, VASP's r²SCAN+rVV10 gave the saddles' heights over their two ends within 0.008 eV of this program's on average (1.0% of their mean size), and 0.04 eV at worst."], "search": "The learned potential PET-MAD relaxed 56 starts, and then 32 changes to the lowest. Some were set aside, as a spectator broke up (1 start). Another learned potential relaxed the lowest again. DFT relaxed 5 of the proposed structures.", "reaction": "NH3(g) → NH* + H2(g)", "its_energy_eV": {"covered": {"rev-vdW-DF2": 0.66, "r²SCAN+rVV10": 0.62, "optB88-vdW": 0.71, "RPBE": 1.24, "range": "0.62 eV, 77% of their mean size (0.09 eV without RPBE)", "signs": "agree"}, "clean": {"rev-vdW-DF2": -0.21, "r²SCAN+rVV10": -0.24, "optB88-vdW": -0.19, "RPBE": 0.3}}, "rise_from_the_clean_face_eV": {"rev-vdW-DF2": 0.88, "r²SCAN+rVV10": 0.86, "optB88-vdW": 0.9, "RPBE": 0.94, "range": "0.08 eV, 9% of their mean size (0.04 eV without RPBE)", "signs": "agree"}, "in_rev-vdW-DF2": {"bonded": "N to 3 Ir", "bonded_on_the_clean_face": "N to 3 Ir", "bonds_to_the_slab_Å": {"N1–Ir(s)": [2.02, 2.03, 2.04]}, "own_bonds_Å": {"N1–H2": 1.02}, "bader_charge_e": -0.56, "bader_charges_e": {"N1": -0.94, "H2": 0.37}, "work_function_eV": {"the_layer_alone": 3.56, "with_it": 3.24}, "wavenumbers_cm-1": "401 418 565 714 758 3349", "to_the_nearest_spectators_Å": ["N1–N(l) 3.21", "N1–N(l) 4.10", "N1–N(l) 4.12"], "structure_Å": "N1 0.00 0.00 1.15; H2 0.00 0.00 2.18; Ir(s) -1.40 -0.81 -0.08; Ir(s) 1.29 -0.82 -0.18; Ir(s) -0.07 1.52 -0.18; N(l) -2.81 -1.54 1.15; N(l) -2.74 3.06 1.15; N(l) 2.70 3.12 1.14"}, "run_times": ["a search for a fragment's layers with the learned potential PET-MAD (136 atoms): 1,955 s on 16 vCPUs (AMD EPYC).", "anneals by molecular dynamics, and relaxations with a learned potential, and not DFT (108 atoms): 122 s on one shared H100.", "relaxations with a learned potential, and not DFT, 2 runs (108 to 110 atoms): 1 s each on one shared H100.", "rev-vdW-DF2 relaxation of a slab in our DFT code, 10 runs (108 to 110 atoms): 86 to 137 s each on 16 vCPUs (AMD EPYC, Intel Xeon).", "rev-vdW-DF2 single point on a slab in our DFT code, with a search for lower electronic states, 3 runs (108 to 110 atoms): 45 to 663 s each on 16 vCPUs (AMD EPYC).", "a search for a fragment's poses with the learned potential PET-MAD (98 atoms): 91 s on 16 vCPUs (AMD EPYC).", "a search for a fragment's poses among spectators with the learned potential PET-MAD (110 atoms): 230 s on 16 vCPUs (Intel Xeon).", "r²SCAN+rVV10 single point on a slab in our DFT code, with a search for lower electronic states, 2 runs (108 to 110 atoms): 196 to 229 s each on 16 vCPUs (AMD EPYC).", "optB88-vdW single point on a slab in our DFT code, with a search for lower electronic states, 2 runs (108 to 110 atoms): 63 to 83 s each on 16 vCPUs (AMD EPYC, Intel Xeon).", "RPBE single point on a slab in our DFT code, with a search for lower electronic states, 2 runs (108 to 110 atoms): 55 to 238 s each on 16 vCPUs (AMD EPYC, Intel Xeon).", "rev-vdW-DF2 force constants of an adsorbate by finite differences in our DFT code (110 atoms): 404 s on 16 vCPUs (Intel Xeon)."]}